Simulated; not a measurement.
{"formula": "Zn", "space_group": "P6_3/mmc", "property": "relaxed structure and ground state", "method": {"name": "r²SCAN+D4", "program": "dft", "in_general": "The crystal is relaxed with density functional theory in a plane-wave PAW code, using r²SCAN+D4, with spin. That is r²SCAN, a meta-GGA functional, with the D4 correction for dispersion forces. DFT starts from a learned potential's guess (PET-MAD or PET-OMat) where that lies near the starting structure, and from the starting structure too where the guess goes far. A few collinear magnetic orders are tried wherever a moment survives, and the relaxation keeps the starting symmetry unless such an order lowers it. All this is at 0 K, for perfectly ordered crystals, without zero-point energy, spin–orbit coupling or a Hubbard U. D4 adds an attraction between pairs of atoms, whose strength goes by their elements, their numbers of neighbours and their estimated charges, and a term for triples. For many elements the pairs' strength can change abruptly with the number of neighbours, which put steps of up to 40 meV per atom in the energies of their measured crystals as we scaled the cells. Such steps turned up with Be, Na, Mg, K, Ca, Cr, Mn, Fe, Co, Ni, Rb, Sr, Tc, Ru, Pd, In, Sn, Cs, Ba, Eu, Re, Os, Tl and Pb, though seldom with some of them. Smaller ones, of up to about 7 meV per atom, also turned up with some of the other elements, most often Mo and W."}, "values": {"volume_Å3_per_atom": 14.12, "density_g_per_cm3": 7.69, "formation_energy_eV_per_atom": 0.0, "band_gap_eV": 0.0, "magnetic_order": "none"}, "structure": {"cell": {"a": 2.617, "c": 4.759}, "sites": [["Zn", "2c", "1/3", "2/3", 0.25]], "relaxed_in": "r²SCAN+D4", "starting_structure": "a measured one from the Crystallography Open Database", "before_relaxation": {"space_group": "P6_3/mmc", "cell": {"a": 2.665, "c": 4.947}, "sites": [["Zn", "2c", "1/3", "2/3", 0.25]]}}, "measured": ["Measured at an unlisted temperature: a = 2.665 Å and c = 4.947 Å (Wyckoff, Crystal Structures, volume 1, 1963; COD 9008522). The relaxed volume is 7.2% smaller."], "notes_on_the_results": {"notes": ["Relaxed Zn: space group P6_3/mmc, 2 atoms in the primitive cell, 14.12 Å³ per atom, 7.69 g/cm³", "Neighbours: Zn has 12 Zn (6 at 2.62 and 6 at 2.82 Å) [anticuboctahedron].", "DFT ends in this structure both from the starting structure and from a learned potential's guess.", "Formation energy: 0.000 eV per atom, from hcp Zn (space group P6_3/mmc).", "Magnetism: no moments. No lower state came from starting with parallel spins.", "Band gap (r²SCAN+D4): none, so it is a metal. The density of states at the Fermi level, averaged over about 0.1 eV, is 0.18 per eV per atom."]}, "run_times": {"this_calculation": ["r²SCAN+D4 single point, 4 runs (2 atoms): from 1 s (2,304 k-points, light settings) to 5 s (2,304 k-points, spin-polarised, light settings) on 4 vCPUs (AMD EPYC), summing to 10 s.", "r²SCAN+D4 relaxation, 5 runs (2 atoms): from 2 s (1,568 k-points, 2 steps) to 23 s (3,610 k-points, 11 steps) on 4 vCPUs (AMD EPYC), summing to 56 s.", "r²SCAN+D4 single point with band energies (2 atoms, 1,800 k-points, bands at 540 k-points): 3 s on 4 vCPUs (AMD EPYC).", "Together these used 4.6 vCPU-minutes."]}}